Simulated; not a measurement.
{"what": "The passage of one Na atom through monolayer InSe with one Se vacancy in the upper face.", "series": ["Metals through monolayer InSe with one Se vacancy in the upper face (the metal changes)", "Na through openings in monolayer InSe (the opening changes)", "Na through sheets with one chalcogen vacancy in the upper face (the sheet changes)"], "method": "Plane-wave PAW DFT in our DFT code, with a smooth cutoff about 450 eV, Gaussian smearing of 0.01 eV, a dipole correction and a search for lower electronic states at each minimum and top. Structures, and every value that names no other method, are from r²SCAN+rVV10 on Γ alone, at its own lattice constant. The values of HSE06+rVV10, rev-vdW-DF2, RPBE are single points at those structures, and not their own minima or saddles. HSE06's rVV10 has our DFT code's own fitted damping. RPBE has no dispersion. Each value under energies includes the change that r²SCAN+rVV10 gave on a Γ-centred 3×3 k-mesh. The periodic cell is neutral, with one guest, and the sheet free-standing, with no substrate, metal film or field. Energies are static, with no zero-point or thermal terms, and with collinear spin and no spin–orbit coupling.", "search": "The learned potential PET-MAD-S 1.6 proposed the structures: it dropped the atom on up to ten spots of each face (or of one, where they're alike) and put it at 16 random places in the sheet, all within 2.9 Å of the defect's middle, and relaxed 7 ways through, of which 2 had their minima relaxed in DFT. The minima and tops given here were then relaxed in r²SCAN+rVV10, with every atom free and the cell fixed, the tops by a climbing elastic band. The atom was also dropped into the widest channel in r²SCAN+rVV10 itself. The path is the lowest over all those hops, which may be joined through copies by symmetry. Hops that looked far lower than the highest weren't climbed. No path was tried on which the atom stays behind in place of one of the sheet's, so a lower route may exist. The landings and the path were chosen on the coarser k-mesh. In choosing the deepest minimum, one more within 0.15 eV of the lowest was also compared on the finer one.", "lab_check": "The barriers are unchecked, as we found no measured one for a metal's passage through a known opening. Against related measurements, mostly on supported sheets or bulk crystals, r²SCAN+rVV10 missed two of our marks. Taking a top under the free atom's energy plus 0.3 eV as passable, it gave 4 of 5 reported outcomes (3 of them inferred with DFT's help), but not the only one that was blocked, Au at bilayer silica. For K on graphene it gave a binding 46% (0.46 eV) stronger, and a height just over 7% lower, than those on graphite, against marks of 25% and 7%. It met our marks on 6 bond lengths in graphene's holes (1.2% off on average; 4 are EXAFS fits of N-doped carbon powders) and on adatoms' sites and magnetism (5 of 6 right, but not Co's site).", "known_errors": "The search can miss a lower path or minimum. A second one, with other random starts and twice the effort, moved 5 of 58 random cases' barriers by over 0.1 eV: one down by 0.4 eV (53%), and four up by 8 to 14%. Another learned potential led DFT to a barrier over 0.1 eV lower in 2 of 27 (by 4 to 5%), and to such a deeper minimum in 1 of 28 (by 7% of its binding). Cells about twice as large moved 10 barriers by 0.05 eV on average (1.5% of their mean, but 45% of the smallest), and their binding energies by up to 7%, though the cases that depend most on the k-mesh weren't among them. In 4 cases VASP, on the same structures, differed by up to 0.02 eV in the barrier (at most 8%) and up to 0.13 eV in the binding energy (29% of that one).", "definitions": "A minimum counts if the guest has pulled none of the sheet's atoms from its place and lies within 3.7 Å of the defect's axis, or else only where no other was found. A landing is the lowest such one that an atom dropped from that side relaxed into, which can lie within the sheet, or at which the proposed paths stopped at over 3.2 Å from the middle on that side, if the way from there has the same top. A barrier is the path's top over that landing, so it leaves out the energy to get away again afterwards. The binding energy is the free atom's and the empty sheet's, less that of the deepest minimum that counts, which needn't lie on the path. A height is over the sheet's middle plane, as that lies about the atom. The solid metal is bcc Na. An atom is out of its place if it has lost over half of its bonds or, except at a landing, if the guest has taken its site. Such exchanges weren't searched for, and can lie much deeper.", "empty_sheet": {"cell": "In32Se31", "unstrained_lattice_constant_A": 4.007, "faces_are_alike": false, "widest_straight_channel_radius_to_the_nuclei_A": 2.16, "cell_moment_muB": {"r²SCAN+rVV10": 0.0, "HSE06+rVV10": 0.0, "rev-vdW-DF2": 0.0, "RPBE": 0.0}, "highest_filled_and_lowest_empty_level_from_the_upper_vacuum_eV": {"r²SCAN+rVV10": [-5.92, -4.2], "HSE06+rVV10": [-6.11, -4.07]}, "about": "This is the lowest form that was found from starts near the plain cut. One whose atoms have hopped to other sites could be lower.", "largest_move_as_the_opening_relaxed_A": 0.35}, "free_atom_moment_muB": {"r²SCAN+rVV10": 1.0, "HSE06+rVV10": 1.0, "rev-vdW-DF2": 1.0, "RPBE": 1.0}, "energies": {"barrier_from_above_eV": {"r²SCAN+rVV10": 2.04, "HSE06+rVV10": 2.08, "rev-vdW-DF2": 1.92, "RPBE": 2.08}, "barrier_from_below_eV": {"r²SCAN+rVV10": 2.3, "HSE06+rVV10": 2.32, "rev-vdW-DF2": 2.21, "RPBE": 2.35}, "binding_energy_eV": {"r²SCAN+rVV10": 2.11, "HSE06+rVV10": 1.99, "rev-vdW-DF2": 1.86, "RPBE": 1.61}, "top_over_the_free_atom_eV": {"r²SCAN+rVV10": 0.19, "HSE06+rVV10": 0.33, "rev-vdW-DF2": 0.35, "RPBE": 0.74}, "deepest_minimum_over_the_solid_metal_eV": {"r²SCAN+rVV10": -0.98}, "top_over_the_solid_metal_eV": {"r²SCAN+rVV10": 1.32}, "deepest_minimum_over_an_adatom_on_the_perfect_sheet_eV": {"r²SCAN+rVV10": -0.83, "HSE06+rVV10": -0.8, "rev-vdW-DF2": -0.52, "RPBE": -0.62}, "top_over_an_adatom_on_the_perfect_sheet_eV": {"r²SCAN+rVV10": 1.47, "HSE06+rVV10": 1.51, "rev-vdW-DF2": 1.7, "RPBE": 1.73}}, "agreement": {"barrier_from_above": "The 4 functionals span 0.16 eV (8% of r²SCAN+rVV10's value), and agree on the sign.", "binding_energy": "The 4 functionals span 0.50 eV (24% of r²SCAN+rVV10's value), and agree on the sign.", "top_over_the_free_atom": "The 4 functionals span 0.55 eV (289% of r²SCAN+rVV10's value), and agree on the sign."}, "rates": {"about": "log₁₀ of the passages a second of an atom at the upper landing, by Arrhenius's law with an assumed, and not calculated, attempt frequency of 10¹³ per second. It leaves out getting away on the far side, and the atom's leaving by easier ways.", "at_100_C": {"r²SCAN+rVV10": -14.6, "HSE06+rVV10": -15.1, "rev-vdW-DF2": -12.9, "RPBE": -15.1, "spread_in_decades": 2.2}, "at_400_C": {"r²SCAN+rVV10": -2.3, "HSE06+rVV10": -2.6, "rev-vdW-DF2": -1.4, "RPBE": -2.6, "spread_in_decades": 1.2}}, "landing_from_above": {"height_A": 4.41, "nearest_neighbours_A": {"Se": [2.81, 2.83]}, "guest_hirshfeld_moment_muB": 0.01, "guest_bader_charge_e": 0.89, "largest_move_of_a_sheet_atom_A": 0.39, "cell_moment_muB": {"r²SCAN+rVV10": 1.0, "HSE06+rVV10": 1.0, "rev-vdW-DF2": 1.0, "RPBE": 1.0}, "highest_filled_and_lowest_empty_level_from_the_upper_vacuum_eV": {"r²SCAN+rVV10": [-4.2, -3.71], "HSE06+rVV10": [-4.33, -3.65]}}, "landing_from_below": {"height_A": -4.45, "nearest_neighbours_A": {"Se": [2.87, 2.89, 2.91]}, "guest_hirshfeld_moment_muB": 0.0, "guest_bader_charge_e": 0.89, "largest_move_of_a_sheet_atom_A": 0.37, "cell_moment_muB": {"r²SCAN+rVV10": 1.0, "HSE06+rVV10": 1.0, "rev-vdW-DF2": 1.0, "RPBE": 1.0}, "highest_filled_and_lowest_empty_level_from_the_upper_vacuum_eV": {"r²SCAN+rVV10": [-4.94, -4.47], "HSE06+rVV10": [-5.05, -4.39]}}, "top_of_the_path": {"height_A": -1.95, "nearest_neighbours_A": {"Se": [2.56, 2.57, 2.58], "In": [2.73, 2.74, 2.77]}, "guest_hirshfeld_moment_muB": 0.01, "guest_bader_charge_e": 0.79, "largest_move_of_a_sheet_atom_A": 0.5, "cell_moment_muB": {"r²SCAN+rVV10": 1.0, "HSE06+rVV10": 1.0, "rev-vdW-DF2": 1.0, "RPBE": 1.0}, "highest_filled_and_lowest_empty_level_from_the_upper_vacuum_eV": {"r²SCAN+rVV10": [-5.05, -4.6], "HSE06+rVV10": [-5.16, -4.52]}, "energy_of_bending_the_sheet_alone_eV": 1.55}, "path": {"about": "From above to below, in r²SCAN+rVV10, without the finer mesh. Energies count from the landing from above, and the images' include the smearing's entropy.", "steps": [{"minimum_eV": 0.0, "height_A": 4.41, "nearest_neighbours_A": {"Se": [2.81, 2.83]}}, {"hop": "climbed", "top_eV": "at one of its ends", "images_height_A": [4.41, 4.54, 4.63, 4.63, 4.61], "images_eV": [0.0, 0.0, -0.05, -0.13, -0.18], "images_cell_moment_muB": [1.0, 1.0, 1.0, 1.0, 1.0]}, {"minimum_eV": -0.18, "height_A": 4.61, "nearest_neighbours_A": {"Se": [2.91, 2.93, 2.97], "In": [3.27]}}, {"hop": "climbed", "top_eV": 1.83, "images_height_A": [4.61, 4.56, 4.12, 4.23, 3.16, 1.57, 0.11, 0.06, -0.05], "images_eV": [-0.18, 0.0, 0.08, 0.16, 0.43, 1.25, 1.83, 1.68, 1.2], "images_cell_moment_muB": [1.0, 1.0, 1.0, 1.0, 1.0, 1.0, 1.0, 1.0, 1.0]}, {"minimum_eV": 1.2, "height_A": -0.05, "nearest_neighbours_A": {"In": [2.92, 2.92, 2.92, 2.92, 3.0, 3.01]}}, {"hop": "climbed", "top_eV": 2.01, "images_height_A": [-0.05, -0.45, -1.0, -1.95, -2.64, -3.26, -3.93, -4.45], "images_eV": [1.2, 1.33, 1.58, 2.01, 1.61, 0.74, -0.05, -0.28], "images_cell_moment_muB": [1.0, 1.0, 1.0, 1.0, 1.0, 1.0, 1.0, 1.0]}, {"minimum_eV": -0.28, "height_A": -4.45, "nearest_neighbours_A": {"Se": [2.87, 2.89, 2.91]}}], "crosses_this_far_from_the_axis_A": 2.3}, "structures": {"about": "Cartesian positions in Å, from r²SCAN+rVV10, of the guest and of 24 of the sheet's atoms about its way.", "cell": [[16.03, 0.0, 0.0], [-8.015, 13.882, 0.0], [0.0, 0.0, 19.0]], "empty": ["In -1.70 0.98 1.35", "In -1.94 1.12 -1.46", "Se 0.00 0.00 -2.88", "Se -1.94 3.34 2.62", "Se -2.00 3.47 -2.66", "In 0.00 -1.97 1.35", "In 0.00 -2.24 -1.46", "Se 1.92 -3.35 2.62", "Se 2.01 -3.47 -2.66", "In 1.70 0.98 1.35", "In 1.94 1.12 -1.46", "Se 3.86 0.01 2.62", "Se 4.01 0.00 -2.66", "Se 1.94 3.34 2.62", "Se 2.00 3.47 -2.66", "In 4.00 -2.31 1.38", "In 4.02 -2.32 -1.40", "Se -3.86 0.01 2.62", "Se -4.01 0.00 -2.66", "In -1.97 -5.74 1.42", "In -4.00 -2.31 1.38", "In -4.02 -2.32 -1.40", "Se -1.92 -3.35 2.62", "Se -2.01 -3.47 -2.66"], "landing_from_above": ["Na -2.18 -1.29 4.36", "In -1.33 0.88 1.38", "In -1.86 1.10 -1.37", "Se 0.07 -0.01 -2.83", "Se -1.91 3.29 2.64", "Se -1.97 3.45 -2.62", "In -0.18 -2.00 1.36", "In 0.02 -2.28 -1.45", "Se 1.84 -3.33 2.60", "Se 2.02 -3.50 -2.70", "In 1.72 1.25 1.33", "In 2.03 1.17 -1.49", "Se 3.80 0.07 2.60", "Se 4.06 -0.01 -2.73", "Se 2.02 3.51 2.71", "Se 2.01 3.53 -2.72", "In 3.91 -2.25 1.36", "In 3.99 -2.30 -1.43", "Se -3.83 0.01 2.51", "Se -3.96 0.01 -2.62", "In -2.01 -5.87 1.37", "In -4.07 -2.34 1.33", "In -4.01 -2.33 -1.45", "Se -2.06 -3.52 2.62", "Se -2.00 -3.48 -2.71"], "landing_from_below": ["Na -2.03 -1.14 -4.38", "In -1.41 0.82 1.51", "In -1.87 1.13 -1.25", "Se 0.05 -0.04 -2.74", "Se -1.91 3.31 2.63", "Se -1.97 3.42 -2.62", "In -0.22 -2.02 1.49", "In 0.05 -2.33 -1.33", "Se 1.86 -3.34 2.60", "Se 2.00 -3.49 -2.73", "In 1.66 1.22 1.39", "In 2.08 1.20 -1.43", "Se 3.82 0.07 2.56", "Se 4.04 0.00 -2.77", "Se 2.02 3.53 2.68", "Se 2.00 3.51 -2.75", "In 3.90 -2.25 1.33", "In 3.99 -2.30 -1.45", "Se -3.83 0.02 2.64", "Se -3.95 -0.02 -2.54", "In -2.00 -5.77 1.39", "In -4.04 -2.33 1.51", "In -4.04 -2.36 -1.27", "Se -2.05 -3.52 2.74", "Se -2.03 -3.47 -2.63"], "top_of_the_path": ["Na -1.92 -1.17 -1.97", "In -1.35 0.90 1.44", "In -1.82 1.49 -1.31", "Se 0.22 0.02 -2.75", "Se -1.93 3.35 2.65", "Se -1.97 3.61 -2.77", "In -0.19 -2.06 1.30", "In 0.37 -2.57 -1.49", "Se 1.84 -3.34 2.57", "Se 2.22 -3.63 -2.93", "In 1.71 1.25 1.42", "In 2.09 1.20 -1.36", "Se 3.81 0.04 2.61", "Se 4.06 0.02 -2.69", "Se 1.99 3.54 2.74", "Se 2.01 3.50 -2.68", "In 3.89 -2.26 1.33", "In 4.03 -2.31 -1.47", "Se -3.77 0.01 2.49", "Se -4.10 0.07 -2.51", "In -2.01 -5.84 1.42", "In -4.07 -2.35 1.40", "In -4.30 -2.49 -1.39", "Se -2.04 -3.49 2.60", "Se -2.08 -3.65 -2.67"]}, "run_times": ["relaxation with r²SCAN+rVV10 in our DFT code (4 atoms): 9 s on 8 vCPUs (AMD EPYC).", "starting structures, relaxed by the learned potential PET-MAD-S 1.6 (63 atoms): 28 s on 4 vCPUs (AMD EPYC).", "r²SCAN+rVV10 relaxations in our DFT code, with searches for lower electronic states, 24 runs (63 to 64 atoms): 47 to 317 s each on 16 vCPUs (AMD EPYC).", "a search for resting places and paths, by the learned potential PET-MAD-S 1.6 (64 atoms): 225 s on 8 vCPUs (Intel Xeon).", "r²SCAN+rVV10 climbing elastic band in our DFT code, with a search for lower electronic states at its top, 4 runs (64 atoms): 199 to 963 s each on 16 vCPUs (AMD EPYC).", "single points in our DFT code, with searches for lower electronic states, by r²SCAN+rVV10, rev-vdW-DF2, RPBE, 6 runs (1 to 64 atoms): 30 to 762 s each on 16 vCPUs (AMD EPYC, Intel Xeon 6975P-C).", "HSE06+rVV10 single point in our DFT code, started from r²SCAN+rVV10's, with searches for lower electronic states, 5 runs (1 to 64 atoms): 17 to 39 s each on one H200.", "single points in our DFT code, with searches for lower electronic states, by r²SCAN+rVV10 (63 atoms): 33 s on 16 vCPUs (AMD EPYC).", "r²SCAN+rVV10 relaxation of the solid metal in our DFT code (1 atoms): 9 s on 8 vCPUs (AMD EPYC)."]}